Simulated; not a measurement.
{"formula": "Zr4NS", "space_group": "I4_1md", "property": "Bader charges", "method": {"name": "r²SCAN, with Bader's analysis of the density", "program": "our DFT code", "known_error": "In our tests on over 100 crystals, our DFT code's and VASP's mean charges of an element differed by 0.01 e in the median, and by about 0.3 e at most, in perchlorates, where our DFT code's match a calculation with all the electrons."}, "notes": ["Sites are numbered by element in the order of the structure's list, and are given only where an element's atoms differ by 0.05 e or more.", "A Bader charge is not an oxidation state: in a salt it's usually smaller, and in an alloy it also counts how the atoms share the space.", "Our own script averages the atoms' charges, and gives any maximum of the density on a bond between two like atoms of a non-metal or metalloid to those atoms.", "Electrons between the atoms, as in an electride, count as an atom's unless the density has a maximum there."], "values": {"mean_charges_e": {"Zr": 1.0, "N": -2.02, "S": -1.97}, "charges_of_unlike_sites_e": {"Zr1": 1.05, "Zr2": 0.94}, "mean_basin_volumes_Å3": {"Zr": 19.1, "N": 13.1, "S": 21.8}}, "structure": {"cell": {"a": 7.975, "c": 7.014}, "sites": [["Zr", "8b", 0, 0.1947, 0], ["Zr", "8b", 0, 0.2112, 0.4559], ["N", "4a", 0, 0, 0.2371], ["S", "4a", 0, 0, 0.7162]], "relaxed_in": "r²SCAN", "starting_structure": "a calculated one from the Alexandria database"}, "ground_state": {"method": "r²SCAN", "program": "our DFT code", "energy_above_hull_meV_per_atom": 91, "magnetic_order": "none"}, "run_times": {"this_property": ["Our DFT code, r²SCAN single point with Bader charges (12 atoms, 8×8×8 k-mesh): 59 s on 4 vCPUs (Intel Xeon)."]}}